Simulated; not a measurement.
{"formula": "Rb2Yb2SbAs", "space_group": "P4mm", "property": "band gap", "method": {"name": "HSE06, without phonons or spin–orbit coupling, but for the values that name the coupling", "program": "dft", "known_error": "In our tests on two compounds of divalent ytterbium, HSE06's gap without spin–orbit coupling was 0.3 and 0.85 eV narrower than the measured one."}, "notes": ["The change that spin–orbit coupling makes to the gap is from HSE06 made self-consistent with it.", "HSE06 puts ytterbium's filled 4f levels too high, so a gap that starts from them is too narrow, and far too narrow with the coupling.", "The remaining notes are on the crystal's structure and ground state.", "r²SCAN binds trivalent Yb too weakly, by about 0.6 eV for each Yb atom beyond its usual error, and divalent YbCl₂ by 0.4, in our tests against measurement.", "r²SCAN puts ytterbium's filled 4f states too high, so the real gap may be much wider than r²SCAN's."], "structure": {"cell": {"a": 5.141, "c": 8.29}, "sites": [["Rb", "1a", 0, 0, 0], ["Rb", "1b", 0.5, 0.5, 0.2603], ["Yb", "2c", 0.5, 0, 0.6464], ["Sb", "1a", 0, 0, 0.4351], ["As", "1b", 0.5, 0.5, 0.817]], "relaxed_in": "r²SCAN+rVV10", "starting_structure": "a calculated one from the Open Quantum Materials Database"}, "values": {"band_gap_eV": 1.55, "gap_type": "indirect", "valence_top_at": "M", "conduction_bottom_at": "Γ", "least_direct_gap_eV": 1.65, "least_direct_gap_at": "Γ", "band_gap_with_spin_orbit_eV": 1.09, "least_direct_gap_with_spin_orbit_eV": 1.14}, "ground_state": {"method": "r²SCAN+rVV10", "program": "dft", "energy_above_hull_meV_per_atom": 64, "band_gap_eV": 0.21, "band_gap_with_spin_orbit_eV": 0.0, "magnetic_order": "none"}, "notes_on_the_results": {"notes": ["The remaining notes are on the crystal's structure and ground state.", "Spin–orbit coupling takes the ground state's density of states at the Fermi level from 0.00 to 10.98 per eV per atom."]}, "run_times": {"this_property": ["HSE06 single point with band energies (6 atoms, 64 k-points, bands at 2 k-points): 1.9 min on 16 vCPUs (Intel Xeon).", "HSE06+SOC single point with band energies (6 atoms, 64 k-points, bands at 1 k-point): 5.0 min on 16 vCPUs (AMD EPYC).", "Together these used 1.8 vCPU-hours."]}}